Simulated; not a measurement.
{"formula": "VPd2", "space_group": "Immm", "property": "shifts of the vibrations at Γ with pressure", "method": {"name": "harmonic modes at Γ, from force constants by displacements in r²SCAN, in cells with 2% less and more volume, with the shape and atoms relaxed, in the same magnetic order", "program": "The DFT code, with our own scripts for the modes and their slopes", "known_error": "In our only test on a metal, Sb, the slope was nearly twice the measured one, while in 14 insulators without moments, half of 62 measured slopes, all under 10 cm⁻¹ per GPa, were met within 0.4."}, "notes": ["A Grüneisen parameter is −d ln ν/d ln V, and a slope is that times the frequency over the bulk modulus, both at zero pressure and 0 K.", "In our tests, two codes' Grüneisen parameters differed by up to 0.15 for lines above 170 cm⁻¹, and mostly by up to 0.4 for those from 90 to 150, and none under 90 was compared. For a line near 90 cm⁻¹ that pressure softens fast, they were −5.9 and −4.4.", "The magnetic order lowers the symmetry, and so splits some lines. Their means are given.", "The k-points can move a metal's low modes far: in our tests a denser mesh raised one by half in one metal, and made a large imaginary one real in another.", "The remaining notes are on the crystal's structure and ground state.", "r²SCAN can give a metal moments that are too large, or that the real one lacks, and can choose the wrong order.", "r²SCAN's large moments on V made several metals' volumes over 5% too large in our tests."], "caution": "Some of these results are doubtful; see the notes after them.", "structure": {"cell": {"a": 2.746, "b": 3.805, "c": 8.282}, "sites": [["V", "2a", 0, 0, 0], ["Pd", "4i", 0, 0, 0.3367]], "relaxed_in": "r²SCAN", "starting_structure": "a measured one from the Crystallography Open Database"}, "values": {"highest_mode_slope_cm-1_per_GPa": 2.7, "highest_mode_gruneisen_parameter": 2.16, "least_gruneisen_parameter_of_modes_from_50_cm-1": 2.0, "modes": [{"frequency_cm-1": 132, "symmetry": "B2g", "allowed_in": "Raman", "gruneisen_parameter": 2.0, "slope_cm-1_per_GPa": 1.5, "kinetic_energy_and_motion": "Pd 100%"}, {"frequency_cm-1": 152, "symmetry": "B3u", "allowed_in": "infrared", "gruneisen_parameter": 2.0, "slope_cm-1_per_GPa": 1.7, "kinetic_energy_and_motion": "V 81%, Pd 19%"}, {"frequency_cm-1": 189, "symmetry": "B3g", "allowed_in": "Raman", "gruneisen_parameter": 2.46, "slope_cm-1_per_GPa": 2.6, "kinetic_energy_and_motion": "Pd 100%"}, {"frequency_cm-1": 204, "symmetry": "B1u", "allowed_in": "infrared", "gruneisen_parameter": 2.34, "slope_cm-1_per_GPa": 2.7, "kinetic_energy_and_motion": "V 81%, Pd 19%"}, {"frequency_cm-1": 210, "symmetry": "Ag", "allowed_in": "Raman", "gruneisen_parameter": 2.12, "slope_cm-1_per_GPa": 2.5, "kinetic_energy_and_motion": "Pd 100%"}, {"frequency_cm-1": 223, "symmetry": "B2u", "allowed_in": "infrared", "gruneisen_parameter": 2.16, "slope_cm-1_per_GPa": 2.7, "kinetic_energy_and_motion": "V 81%, Pd 19%"}], "bulk_modulus_GPa": 177, "percent_change_of_axes_for_1_percent_of_volume": {"a": 0.39, "b": 0.26, "c": 0.35}}, "ground_state": {"method": "r²SCAN", "program": "dft", "energy_above_hull_meV_per_atom": 0, "magnetic_order": "antiferromagnetic"}, "notes_on_the_results": {"notes": ["If it's really a metal, free electrons largely hide the infrared lines.", "A separate calculation of its harmonic spectrum, by frozen waves, found no imaginary mode at its own wavevectors.", "The remaining notes are on the crystal's structure and ground state.", "Learned potentials relaxed some other structures of this formula and put them higher, and DFT didn't calculate them, so one may still be lower.", "In its magnetic order, a distortion strains the crystal by up to 0.3%, which is averaged out in the structure that is given."]}, "run_times": {"this_property": ["r²SCAN relaxation in a fixed cell, 9 runs (6 atoms, 972 k-points, spin-polarised): from 20 s (1 step) to 90 s (2 steps) on 16 vCPUs, summing to 7.7 min.", "r²SCAN finite-difference Γ-point phonons with their ground state, 3 runs (6 atoms, 972 k-points, spin-polarised): 4.8 to 13 min each on 16 vCPUs, summing to 28 min.", "Together these used 9.4 vCPU-hours."]}}